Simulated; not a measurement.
{"title": "A matched pair for the selective deposition of HfO₂: Hf(NMe₂)₄, with OctSH as the inhibitor, on Ru(0001) and on HfO₂", "precursor": "Hf(NMe₂)₄ [tetrakis(dimethylamido)hafnium]", "inhibitor": "OctSH [1-octanethiol]", "co-reactant": "H₂O [water]", "series": ["Selective deposition: Hf(NMe₂)₄ [tetrakis(dimethylamido)hafnium], after each inhibitor, on two surfaces. The first is bare Ru(0001), and the second is amorphous HfO₂ with 6.7 OH per nm²"], "method": "Plane-wave PAW DFT, on periodic slabs. Learned potentials quenched any glass and proposed the poses and paths, and r²SCAN+rVV10 refined the lowest, so it gives the structures, bond lengths and charges. The other functionals' energies are single points on those structures, with hybrids only where the slab has a gap. A lower pose or path may exist, and only a few sorts of first reaction were searched. On a layer those were up to three sorts at what is left of the surface, and one attack on the inhibitor.", "known_errors": "Such calculations failed our test of whether they predict a measured selectivity. A kinetic rule, which we fixed beforehand, turned their energies into a call of growth on one surface, on the other, or with no selectivity. It was right for 22 of 50 published cases (44%), where always saying “no selectivity” is right for 25. Of the 25 selective cases it got 6 and had 3 backwards, and it called 9 of the other 25 selective. Where all the functionals agreed it was right for 19 of 38. On 24 further cases it got 11, as does that same guess. This tests the slabs, the energies and that rule together, and says nothing of any one energy's accuracy. The simpler comparisons of rates that are given here weren't tested themselves, and neither they nor the methods' agreement should be read as a forecast of whether or where a film grows. Each surface is one small, ideal patch, which is taken to stay as it is. A rate is that of the most reactive site that was found, however scarce, so a face with few such sites can seem as reactive as one with many. Steps, grain boundaries, dirt, later reactions, the precursor's decomposition in the gas and the growth of nuclei are left out, so a ratio of first steps' rates isn't a film's selectivity. This method's transition states missed our check against measurements: r²SCAN+rVV10 put 18 of 19, mostly of small molecules on silicon and metals, lower against the gas than experiments do, and was off by 0.38 eV on average (76% of their mean size, or 3.7 decades in a rate at 250 °C), and rev-vdW-DF2 by 0.30 eV (59%). A second check judged r²SCAN+rVV10's mean errors by pass marks that we fixed beforehand. Its measurements are mostly of small molecules, and its desorptions mostly of weakly bound ones, near 200 K. The 55 free-energy barriers to desorption from metals were 22% off, mostly too high, which passes, but is no better than guessing one value for all (rev-vdW-DF2 was 30% off, mostly too low, and misses). Without Au and Ag r²SCAN+rVV10's error is 32%, which would miss. The 31 on bare oxides and graphite were 18% off, which passes (rev-vdW-DF2 was 29% off, and misses). The 20 prefactors of desorption were 1.5 decades off, mostly too high, which only just passes, but is no better than guessing one value for all. The 16 free-energy barriers to a first reaction on metals were 26% off, mostly too low, which misses (rev-vdW-DF2 was 26% off, mostly too low, and misses). The 14 free-energy barriers to a layer's decomposition on metals were 51% off, mostly too high, which misses, and is no better than guessing one value for all (rev-vdW-DF2 was 50% off, and misses). The worst was four times too high, in a perfect layer that left its fragments no free site, and 3 more layers gave no value. The 10 chances that a precursor reacts at a collision were 4.2 decades off, too high in 8, which misses, and is no better than guessing one value for all (rev-vdW-DF2 was 4.0 decades off, too high in 8, and misses). About half of those references are our estimates from the dose that saturates a face, whereas the calculation is for its best site. The 12 chances that H₂ or CH₄ reacts at a collision with a metal were 1.6 decades off, too high in 12, which passes (rev-vdW-DF2 was 1.0 decades off, too high in 10, and passes). The 43 full layers' densities were 27% off, which misses. On metals the outcome was right for 42 of 43 molecules that react on heating, and 18 of 27 that leave whole, which misses. Another 5 of its slowest cases hadn't ended. No rate was checked for a precursor of Mo, Ru or Hf, on a native oxide, or for any precursor on a layer.", "definitions": "Energies are electronic ones, in eV, with no zero-point term. A binding energy, a top and a reaction energy count from the surface and the molecule apart, and are negative where they lie lower. A reaction's top is its highest saddle, or what stands in for one, and its products may lie higher still. Its barrier is that top above the whole molecule's bound state, as it's given. No barrier was searched between that state and the gas or a path's start, so the desorption barrier is taken as the binding's size. A reaction's values are those of the site where its path was followed, and its product may lie lower at another. A table of the fastest reaction's rates takes each method's own fastest at each temperature. But on a layer each reaction's way in from the gas was followed too, and gives the top where it's the harder step. A layer's loss counts from the intact layer, with any co-reactant apart. It's that of one of the better-held molecules, so a weaker one may go sooner, and the last ones later. A method that has no value for it is given r²SCAN+rVV10's in the fates. Those and the uptakes are a freshly dosed layer's, before any co-reactant. A star marks what is bound to the surface, and ·H a molecule or ligand that has taken up a hydrogen.", "rates": {"about": "Rates are by transition-state theory, from each named method's energies on r²SCAN+rVV10's structures, with a value for each temperature. The spread is the range of the methods' logarithms. rev-vdW-DF2 and optB88-vdW are close kin, so their agreement shows little. Gases are ideal, with their translation, rigid rotation, symmetry number and spin. Calculated vibrations are r²SCAN+rVV10's harmonic ones, of the whole molecule and of the surface's light atoms that it engages. A small imaginary one counts as real, and any under 50 cm⁻¹ is raised to that. Estimated vibrations come from a rule of ours, which turns a gas's rigid motions into soft vibrations and is fitted to calculated ones, so their prefactors are only typical ones. On 919 calculated states, most of them outside that fit, it misses the free energy's thermal part by 12% on average (about 13-fold in a rate at 280 °C), and by far more with bulky ligands, so it's shifted to match a like calculated state where there is one. For a bulky precursor that is bonded or reacting on an insulator's layer, that shift instead comes from fits of ours to how tightly its structure is held, made on about 4,000 calculated states. With each face left out in turn, they miss those states' thermal part by 5% on average (about threefold in a rate at 250 °C). They're less sure in the most crowded states, and at a top that is no saddle. On a conductor's layer the same fits are used, and are less sure, since they were made on insulators. They're corrected there by half of their mean miss on the clean face, for that precursor or else for others. Every site is taken to cover 0.2 nm², to match the calculated one, to ignore its neighbours and to trap each molecule that strikes it while it's empty. Desorption follows from that by detailed balance. “At once” marks a constant over kT/h, about 10¹³ s⁻¹, where this theory fails and no spread is given. A reaction's rate is how fast an unreacted site is converted for good, if that were its only reaction. A product can fall back until its by-product leaves, or until a further step uses it up, which is assumed to take a second. Only the time that a site spends unreacted is counted, so a rate can exceed that step's. A reaction with no barrier, whose product lies below the bound molecule, is taken straight from the gas, with no wait as that molecule, so its rate is an upper limit. A layer's group that leaves as a molecule counts as lost only once it's in the gas. An H atom that splits off an arriving molecule on a metal is assumed not to return. The rate includes the wait for a molecule, so it can't exceed the collisions, and methods that all reach that limit may still differ on the barrier. Tunnelling, other conformers and a weakly bound molecule's free gliding are left out, so the spread isn't the whole error. These are single steps on an ideal face, and not rates of growth.", "celsius": [150, 250, 350], "pressures_Pa": {"precursor": 10, "inhibitor": 100, "co-reactant": 100}}, "surfaces": {"Ru(0001)": {"is": "bare Ru(0001)", "work_function_eV": {"r²SCAN+rVV10": 5.15}}, "HfO₂": {"is": "amorphous HfO₂ with 6.7 OH per nm²", "note": "This is one patch of 1.2 nm² of one glass, whose sites differ from each other and from other patches'.", "slab's_band_edges_from_the_vacuum_eV": {"r²SCAN+rVV10": {"highest_filled": -5.69}, "HSE06-D3(BJ)": {"highest_filled": -6.39, "lowest_empty": -1.07}}}}, "precursor_on_the_clean_surfaces": {"Ru(0001)": {"cell": "1.01 nm², 64 atoms before the gas, 3×3 k-points and 510 eV", "doubts": ["Some of these results are doubtful; see the notes after them."], "whole_molecule": {"held_by": "3 bonds between its Hf and the face's Ru and 3 bonds between its N and the face's Ru", "shortest_distances_Å": {"its Hf to the face's Ru": 2.85, "its N to the face's Ru": 2.22}, "its_most_stretched_bond": "Hf–N, by 5%", "bader_charge_of_the_bound_molecule_e": 0.01, "binding_energy_eV": {"r²SCAN+rVV10": -4.0, "rev-vdW-DF2": -3.24, "optB88-vdW": -3.21, "spread": "0.79 eV (20%)"}, "vibrations": "calculated", "desorption": {"log10_rate_constant_per_second": {"r²SCAN+rVV10": [-23.9, -14.8, -8.6], "rev-vdW-DF2": [-14.8, -7.4, -2.5], "optB88-vdW": [-14.5, -7.2, -2.3], "spread": [9.4, 7.6, 6.3]}}}, "fastest_reaction_by_r²SCAN+rVV10_at_250_C": {"equation": "Hf(NMe₂)₄ → C₈H₂₃HfN₄* + H*, by C–H scission", "doubts": ["Some of these results are doubtful; see the notes after them."], "sort": "scission of one of its C–H bonds", "lengths_at_its_top_Å": {"C–H, parting": 1.52}, "bader_charge_of_the_gas's_atoms_at_its_end_e": -0.48, "reaction_energy_eV": {"r²SCAN+rVV10": -4.51, "rev-vdW-DF2": -3.7, "optB88-vdW": -3.55, "spread": "0.96 eV (21%)"}, "vibrations": "calculated", "notes_on_the_results": {"doubts": ["On its path the molecule comes near its periodic image, so the values include that contact."]}}, "other_reactions": [{"equation": "Hf(NMe₂)₄ → Hf(NMe₂)₃* + NMe₂*", "doubts": ["Some of these results are doubtful; see the notes after them."], "r²SCAN+rVV10": {"reaction_energy_eV": -3.94}, "notes_on_the_results": {"doubts": ["At 250 °C its product mostly falls back.", "On its path the molecule comes near its periodic image, so the values include that contact."]}}], "notes_on_the_results": {"doubts": ["The bound molecule comes within 2.8 Å of its periodic image, so its energy includes that contact."]}}, "HfO₂": {"cell": "1.19 nm², 105 atoms before the gas, 1×1 k-points and 540 eV", "doubts": ["Some of these results are doubtful; see the notes after them."], "whole_molecule": {"held_by": "1 bond between its Hf and the face's O, 1 bond between its N and the face's Hf and 1 hydrogen bond between its N and the face's H", "shortest_distances_Å": {"its Hf to the face's O": 2.13, "its N to the face's Hf": 2.33, "its N to the face's H": 1.88}, "its_most_stretched_bond": "Hf–N, by 11%", "bader_charge_of_the_bound_molecule_e": 0.07, "binding_energy_eV": {"r²SCAN+rVV10": -2.19, "rev-vdW-DF2": -1.83, "optB88-vdW": -2.14, "HSE06-D3(BJ)": -2.18, "ωB97M-V": -2.24, "spread": "0.41 eV (19%)"}, "vibrations": "calculated", "desorption": {"log10_rate_constant_per_second": {"r²SCAN+rVV10": [-2.5, 2.2, 5.5], "rev-vdW-DF2": [1.7, 5.7, 8.3], "optB88-vdW": [-1.9, 2.7, 5.9], "HSE06-D3(BJ)": [-2.4, 2.3, 5.5], "ωB97M-V": [-3.2, 1.7, 5.0], "spread": [4.9, 4.0, 3.3]}}}, "fastest_reaction_by_r²SCAN+rVV10_at_250_C": {"equation": "O–H* + Hf(NMe₂)₄ → O–Hf(NMe₂)₃* + HNMe₂", "doubts": ["Some of these results are doubtful; see the notes after them."], "sort": "exchange of its NMe₂ with the face's O–H", "lengths_at_its_top_Å": {"O–H, parting": 1.1, "H–N, forming": 1.5, "Hf–O, forming": 2.56}, "desorption_barrier_of_the_by_product_eV": {"r²SCAN+rVV10": 1.08, "rev-vdW-DF2": 0.94, "optB88-vdW": 1.08, "HSE06-D3(BJ)": 0.92, "ωB97M-V": 1.17, "spread": "0.25 eV (23%)"}, "vibrations": "calculated and estimated", "notes_on_the_results": {"doubts": ["Another proposed path, which might be lower, came to nothing in DFT."]}}, "other_reactions": [{"equation": "Hf(NMe₂)₄ → HfC₈H₂₄N₄(H)*, with what it took from the face in brackets", "no_result": "DFT followed it, but its top, its product or its rate was unsound, so its values are left out. As calculated it wasn't clearly faster than those that are given, though it might be."}, {"equation": "Hf(NMe₂)₄ → Hf(NMe₂)₃* + NMe₂*", "no_result": "DFT followed it, but its top, its product or its rate was unsound, so its values are left out. As calculated it wasn't clearly faster than those that are given, though it might be."}], "notes_on_the_results": {"doubts": ["The face has rearranged under the bound molecule, in that 1 of its Hf–O bonds parted. The binding includes that, and no barrier to it was searched for."]}}}, "inhibitor_on_the_clean_surfaces": {"Ru(0001)": {"cell": "1.57 nm², 100 atoms before the gas, 3×3 k-points and 510 eV", "doubts": ["Some of these results are doubtful; see the notes after them."], "whole_molecule": {"held_by": "2 bonds between its S and the face's Ru", "shortest_distances_Å": {"its S to the face's Ru": 2.3}, "bader_charge_of_the_bound_molecule_e": -0.07, "binding_energy_eV": {"r²SCAN+rVV10": -2.66, "rev-vdW-DF2": -2.24, "optB88-vdW": -2.25, "spread": "0.42 eV (16%)"}, "vibrations": "calculated", "desorption": {"log10_prefactor_per_second_at_250_C": 20.3, "log10_rate_constant_per_second": {"r²SCAN+rVV10": [-11.7, -5.6], "rev-vdW-DF2": [-6.7, -1.5, 1.9], "optB88-vdW": [-6.8, -1.6, 1.9]}}}, "fastest_reaction_by_r²SCAN+rVV10_at_250_C": {"equation": "OctSH → C₈H₁₇S* + H*, by S–H scission", "doubts": ["Some of these results are doubtful; see the notes after them."], "sort": "scission of its S–H bond", "bader_charge_of_the_gas's_atoms_at_its_end_e": -0.61, "reaction_energy_eV": {"r²SCAN+rVV10": -3.98, "rev-vdW-DF2": -3.48, "optB88-vdW": -3.44, "spread": "0.54 eV (14%)"}, "vibrations": "calculated", "notes_on_the_results": {"doubts": ["No barrier was found on the path to its product, so its rate is an upper limit.", "Its reaction energy is that of a lower form of the product, to which no way was calculated."]}}, "other_reactions": [{"equation": "OctSH → C₈H₁₇S* + H*, by C–H scission", "doubts": ["Some of these results are doubtful; see the notes after them."], "r²SCAN+rVV10": {"reaction_energy_eV": -2.89}, "notes_on_the_results": {"doubts": ["Its reaction energy is that of a lower form of the product, to which no way was calculated."]}}], "notes_on_the_results": {"doubts": ["The bound molecule comes within 2.2 Å of its periodic image, so its energy includes that contact."]}}, "HfO₂": {"whole_molecule": {"held_by": "1 bond between its S and the face's Hf", "shortest_distances_Å": {"its S to the face's Hf": 2.94}, "bader_charge_of_the_bound_molecule_e": 0.03, "binding_energy_eV": {"r²SCAN+rVV10": -1.53, "rev-vdW-DF2": -1.27, "optB88-vdW": -1.67, "HSE06-D3(BJ)": -1.76, "ωB97M-V": -1.65, "spread": "0.49 eV (32%)"}, "vibrations": "calculated", "desorption": {"log10_prefactor_per_second_at_250_C": 19.5, "log10_rate_constant_per_second": {"r²SCAN+rVV10": [2.5, 5.8, 8.0], "rev-vdW-DF2": [5.6, 8.3, 10.1], "optB88-vdW": [0.9, 4.5, 6.9], "HSE06-D3(BJ)": [-0.3, 3.5, 6.1], "ωB97M-V": [1.1, 4.6, 7.0], "spread": [5.9, 4.8, 4.0]}}}, "fastest_reaction_by_r²SCAN+rVV10_at_250_C": {"equation": "OH* + OctSH → C₈H₁₇S* + H₂O", "doubts": ["Some of these results are doubtful; see the notes after them."], "sort": "condensation of its S–H with the face's O–H group", "lengths_at_its_top_Å": {"S–H, parting": 1.59, "H–O, forming": 1.31, "Hf–S, forming": 2.83}, "reaction_energy_with_the_by_product_in_the_gas_eV": {"r²SCAN+rVV10": -0.26, "rev-vdW-DF2": -0.06, "optB88-vdW": -0.33, "HSE06-D3(BJ)": -0.6, "ωB97M-V": -0.36, "spread": "0.54 eV (208%)"}, "desorption_barrier_of_the_by_product_eV": {"r²SCAN+rVV10": 0.95, "rev-vdW-DF2": 0.84, "optB88-vdW": 0.92, "HSE06-D3(BJ)": 0.87, "ωB97M-V": 0.93, "spread": "0.11 eV (12%)"}, "vibrations": "calculated", "log10_prefactor_per_second_at_250_C": 12.2, "notes_on_the_results": {"doubts": ["Its rate has the by-product leave before the product takes its settled form. If the two go together, the reaction may last more readily than its rate says, by up to 1.4 decades in r²SCAN+rVV10 at 250 °C.", "A path with a saddle 0.16 eV lower was passed over, for its poorer product or its other stages."]}}, "other_reactions": [{"equation": "OctSH → C₈H₁₇S* + H*, by S–H scission", "doubts": ["Some of these results are doubtful; see the notes after them."], "r²SCAN+rVV10": {"reaction_energy_eV": -1.16}, "notes_on_the_results": {"doubts": ["At 250 °C its product mostly falls back.", "Its product is only a shoulder just past the saddle, and no settled form of it was found."]}}]}}, "inhibitor_layers": {"Ru(0001)": {"form": "a layer of C₈H₁₇S from OctSH, held by S–Ru bonds (OctSH → C₈H₁₇S* + ½ H₂)", "molecules_in_the_cell": 9, "molecules_per_nm2": 5.7, "height_Å": 13.1, "bonds_to_the_face": {"S–Ru": {"for_each_molecule": 3.0, "mean_Å": 2.38}}, "share_of_the_face_hidden_from_above": 0.99, "widest_opening_from_above_Å": 0.4, "widest_opening_with_one_missing_Å": 2.5, "energy_of_adding_the_first_eV": {"r²SCAN+rVV10": -3.48, "rev-vdW-DF2": -3.05, "optB88-vdW": -3.08, "spread": "0.43 eV (12%)"}, "loss_by_heat": {"equation": "C₈H₁₇S* → C₈H₁₇* + S*", "doubts": ["Some of these results are doubtful; see the notes after them."], "reaction_energy_eV": {"r²SCAN+rVV10": 0.49, "rev-vdW-DF2": 0.42, "optB88-vdW": 0.37, "spread": "0.12 eV (24%)"}, "vibrations": "calculated and estimated", "log10_rate_of_crossing_its_top_per_molecule_per_second": {"r²SCAN+rVV10": [4.2, 6.0, 7.1], "rev-vdW-DF2": [5.4, 6.9, 7.9], "optB88-vdW": [5.4, 6.9, 8.0], "spread": [1.2, 0.9, 0.9]}, "notes_on_the_results": {"doubts": ["By r²SCAN+rVV10 at 250 °C its product mostly falls back, so its rate of crossing is an upper limit on its decomposing by this path.", "In C₈H₁₇S* → C₈H₁₇* + S* nothing was followed to the gas. Its products lie where the path ended, which may be far above their lowest places. So the molecule may decompose nearly as fast as it crosses that top.", "The layer is crowded, in that its weakest molecule gains 1.1 eV less than a lone one in r²SCAN+rVV10. Any one molecule's loss can relieve that, so a fast loss may only thin the layer."]}}, "loss_by_H₂O": {"equation": "C₈H₁₇S* + H₂O → OctSH + OH*", "doubts": ["Some of these results are doubtful; see the notes after them."], "note": "In r²SCAN+rVV10 its top is crossed far faster than this, and the rate is set by the escape of what leaves.", "reaction_energy_with_the_by_product_adsorbed_eV": {"r²SCAN+rVV10": 1.61, "rev-vdW-DF2": 1.64, "optB88-vdW": 1.52, "spread": "0.12 eV (7%)"}, "reaction_energy_with_the_by_product_in_the_gas_eV": {"r²SCAN+rVV10": 2.78, "rev-vdW-DF2": 2.59, "optB88-vdW": 2.93, "spread": "0.34 eV (12%)"}, "the_same_with_the_product_settled_to_a_lower_form_which_the_rates_do_not_use_eV": {"r²SCAN+rVV10": 2.42, "rev-vdW-DF2": 2.25, "optB88-vdW": 2.61, "spread": "0.36 eV (15%)"}, "vibrations": "calculated", "notes_on_the_results": {"doubts": ["The layer is crowded, in that its weakest molecule gains 1.1 eV less than a lone one in r²SCAN+rVV10. Any one molecule's loss can relieve that, so a fast loss may only thin the layer."]}}}, "HfO₂": {"height_Å": 8.6, "bonds_to_the_face": {"S–Hf": {"for_each_molecule": 1.6, "mean_Å": 2.61}}, "share_of_the_face_hidden_from_above": 1.0, "widest_opening_from_above_Å": 0.0, "widest_opening_with_one_missing_Å": 0.5, "face's_protons_left_in_the_cell": {"O–H": 3}, "energy_of_adding_the_first_eV": {"r²SCAN+rVV10": -0.59, "rev-vdW-DF2": -0.44, "optB88-vdW": -0.72, "HSE06-D3(BJ)": -0.98, "ωB97M-V": -0.67, "spread": "0.54 eV (92%)"}, "loss_by_heat": {"equation": "C₈H₁₇S* + H* → OctSH", "doubts": ["Some of these results are doubtful; see the notes after them."], "reaction_energy_with_the_by_product_in_the_gas_eV": {"r²SCAN+rVV10": 1.24, "rev-vdW-DF2": 1.11, "optB88-vdW": 1.56, "HSE06-D3(BJ)": 1.23, "ωB97M-V": 1.45, "spread": "0.45 eV (36%)"}, "vibrations": "calculated", "log10_rate_per_molecule_per_second": {"r²SCAN+rVV10": [3.5, 6.7, 8.7], "rev-vdW-DF2": [4.5, 7.5, 9.2], "optB88-vdW": [2.7, 5.5], "HSE06-D3(BJ)": [7.2, 8.8], "ωB97M-V": [0.7, 4.4, 6.9]}, "notes_on_the_results": {"doubts": ["The layer is crowded, in that its weakest molecule gains 0.5 eV less than a lone one in r²SCAN+rVV10. Any one molecule's loss can relieve that, so a fast loss may only thin the layer."]}}, "loss_by_H₂O": {"equation": "C₈H₁₇S* + H₂O → OctSH + OH*", "doubts": ["Some of these results are doubtful; see the notes after them."], "reaction_energy_with_the_by_product_in_the_gas_eV": {"r²SCAN+rVV10": 0.23, "rev-vdW-DF2": 0.32, "optB88-vdW": 0.7, "HSE06-D3(BJ)": 0.38, "ωB97M-V": 0.38, "spread": "0.47 eV (204%)"}, "vibrations": "calculated", "notes_on_the_results": {"doubts": ["The layer is crowded, in that its weakest molecule gains 0.5 eV less than a lone one in r²SCAN+rVV10. Any one molecule's loss can relieve that, so a fast loss may only thin the layer."]}}, "notes_on_the_results": {"doubts": ["At 200 °C, with the inhibitor at 100 Pa and what it gives off at 0.1 Pa, this layer's free energy is about 0.6 eV a cell above that of a layer of 4 molecules, by r²SCAN+rVV10 and a lone molecule's thermal terms. So it would fill only with more of the inhibitor, or less of that gas."]}}}, "precursor_on_a_full_layer": {"Ru(0001)": {"note": "These take the layer as given, though r²SCAN+rVV10 doesn't show it to stay at 150 or 250 or 350 °C.", "cell": "1.57 nm², with 334 atoms in the slab and its layer, 2×2 k-points and a cutoff of 510 eV", "whole_molecule": {"held_by": "no bond or hydrogen bond, going by distances", "shortest_distances_Å": {"its Hf to an inhibitor's H": 3.37}, "height_of_its_Hf_above_the_undisturbed_layer's_highest_heavy_atom_Å": 4.1, "bader_charge_of_the_bound_molecule_e": 0.02, "binding_energy_eV": {"r²SCAN+rVV10": -0.5, "rev-vdW-DF2": -0.44, "optB88-vdW": -0.7, "spread": "0.26 eV (52%)"}, "vibrations": "estimated", "desorption": {"log10_rate_constant_per_second": {"r²SCAN+rVV10": ["at once", "at once", "at once"], "rev-vdW-DF2": ["at once", "at once", "at once"], "optB88-vdW": [12.0, "at once", "at once"]}}}}, "HfO₂": {"note": "These take the layer as given, though r²SCAN+rVV10 doesn't show it to stay at 150 or 250 or 350 °C.", "cell": "1.19 nm², with 225 atoms in the slab and its layer, 1×1 k-points and a cutoff of 540 eV", "not_searched": ["The clean face's reaction Hf(NMe₂)₄ → Hf(NMe₂)₃* + NMe₂* wasn't searched here."], "whole_molecule": {"held_by": "no bond or hydrogen bond, going by distances", "shortest_distances_Å": {"its Hf to an inhibitor's H": 3.16}, "height_of_its_Hf_above_the_undisturbed_layer's_highest_heavy_atom_Å": 2.3, "bader_charge_of_the_bound_molecule_e": 0.01, "binding_energy_eV": {"r²SCAN+rVV10": -0.67, "rev-vdW-DF2": -0.58, "optB88-vdW": -0.9, "HSE06-D3(BJ)": -0.65, "ωB97M-V": -0.76, "spread": "0.32 eV (48%)"}, "vibrations": "estimated", "desorption": {"log10_rate_constant_per_second": {"r²SCAN+rVV10": [12.5, "at once", "at once"], "rev-vdW-DF2": ["at once", "at once", "at once"], "optB88-vdW": [9.7, 11.5, 12.7], "HSE06-D3(BJ)": [12.7, "at once", "at once"], "ωB97M-V": [11.3, 12.8, "at once"]}}}}}, "precursor_on_a_layer_with_one_molecule_missing": {"Ru(0001)": {"note": "These take the layer as given, though r²SCAN+rVV10 doesn't show it to stay at 150 or 250 or 350 °C.", "cell": "1.57 nm², with 308 atoms in the slab and its layer, 2×2 k-points and a cutoff of 510 eV", "whole_molecule": {"held_by": "no bond or hydrogen bond, going by distances", "shortest_distances_Å": {"its Hf to an inhibitor's H": 3.1}, "bader_charge_of_the_bound_molecule_e": 0.02, "binding_energy_eV": {"r²SCAN+rVV10": -0.62, "rev-vdW-DF2": -0.55, "optB88-vdW": -0.84, "spread": "0.29 eV (47%)"}, "vibrations": "estimated", "desorption": {"log10_rate_constant_per_second": {"r²SCAN+rVV10": ["at once", "at once", "at once"], "rev-vdW-DF2": ["at once", "at once", "at once"], "optB88-vdW": [10.4, 12.1, "at once"]}}}, "notes_on_the_results": {"doubts": ["The search met a form of the layer that lies 0.45 eV below the one that it was given, and its energies count from that."]}}, "HfO₂": {"note": "These take the layer as given, though r²SCAN+rVV10 doesn't show it to stay at 150 or 250 or 350 °C.", "cell": "1.19 nm², with 201 atoms in the slab and its layer, 1×1 k-points and a cutoff of 540 eV", "not_searched": ["The clean face's reaction Hf(NMe₂)₄ → Hf(NMe₂)₃* + NMe₂* wasn't searched here."], "whole_molecule": {"held_by": "no bond or hydrogen bond, going by distances", "shortest_distances_Å": {"its H to an inhibitor's H": 2.21}, "height_of_its_Hf_above_the_undisturbed_layer's_highest_heavy_atom_Å": 0.8, "bader_charge_of_the_bound_molecule_e": 0.02, "binding_energy_eV": {"r²SCAN+rVV10": -0.73, "rev-vdW-DF2": -0.7, "optB88-vdW": -1.07, "HSE06-D3(BJ)": -0.77, "ωB97M-V": -0.81, "spread": "0.37 eV (51%)"}, "vibrations": "estimated", "desorption": {"log10_rate_constant_per_second": {"r²SCAN+rVV10": [11.8, "at once", "at once"], "rev-vdW-DF2": [12.1, "at once", "at once"], "optB88-vdW": [7.7, 9.9, 11.4], "HSE06-D3(BJ)": [11.3, 12.8, "at once"], "ωB97M-V": [10.8, 12.4, "at once"], "spread": [4.4, null, null]}}}, "other_reactions": [{"equation": "O–H* + Hf(NMe₂)₄ → O–Hf(NMe₂)₃* + HNMe₂", "doubts": ["Some of these results are doubtful; see the notes after them."], "r²SCAN+rVV10": {"reaction_energy_with_the_by_product_in_the_gas_eV": 0.61}, "notes_on_the_results": {"doubts": ["The search drew one of the face's own O atoms 2.2 Å up in the products, and the energies include that. No barrier to that was calculated.", "Other bonds changed too, or an inhibitor was pushed up, and the energies include that."]}}]}}, "comparison": {"about": "These are calculated steps on ideal slabs, and no forecast of whether or where a film grows, even where the methods agree. A rule that we built on such steps called 22 of 50 published cases of selective deposition rightly (44%), where always saying “no selectivity” gets 25. What follows comes from the same states as the rates above. The precursor's uptake is how often an empty site gains it for at least a second. Where the bound molecule stays that long, every collision is assumed to count, less any that a calculated saddle before that state turns back. Otherwise it's the collisions times the chance of its likeliest reaction that leaves its central atom there. It has a range where a product can fall back or carry that atom off, or where the whole molecule, if it ignored its neighbours, would fill most sites but leaves within a second, as the further step that uses that state up takes a second or no time. Where r²SCAN+rVV10 has a by-product leave within that second, its calculated exit is the further step, and gives no range. By our own criterion the inhibitor stays where a lone molecule takes the layer's form within 100 s at 100 Pa, and then can't return to the gas within a second. A form that loses an H to a metal, or an acidic one to a bare metallic nitride's N or a metal's adsorbed O (whose hop to the metal is assumed), stays instead unless it's over 0.2 eV uphill in free energy, with that H adsorbed or gone as H₂ at 0.1 Pa, and always where we lack the H's energy. The layer is then taken to be complete, unless heat removes one of its molecules, or takes one over the top of a scission on a metal (other than a β hydrogen's), within a second, which may only thin it, and the precursor then has no rate. Nor has it where a form that wouldn't last crosses such a top, or loses one of two fragments other than H, sooner than it returns to the gas. Otherwise, where no form stays the surface is taken to be clean, though a few molecules may still break there, and where only another form does, whose layer wasn't calculated, the precursor has no rate. A layer is full by our own cut-off on what a further molecule gains, and a missing molecule's site is as it was before the inhibitor came. Further bonds, cross-links and reactions of a molecule's leftover ligands are left out, and only a few sorts of loss were searched. A form that has given off a by-product is assumed not to return, though on a hydroxylated oxide it might, by taking a neighbouring OH's proton.", "the_inhibitor's_fate": {"Ru(0001)": {"r²SCAN+rVV10": ["thins or decomposes", "thins or decomposes", "thins or decomposes"], "rev-vdW-DF2": ["thins or decomposes", "thins or decomposes", "thins or decomposes"], "optB88-vdW": ["thins or decomposes", "thins or decomposes", "thins or decomposes"]}, "HfO₂": {"r²SCAN+rVV10": ["thins or decomposes", "thins or decomposes", "thins or decomposes"], "rev-vdW-DF2": ["thins or decomposes", "thins or decomposes", "thins or decomposes"], "HSE06-D3(BJ)": ["thins or decomposes", "thins or decomposes", "thins or decomposes"], "ωB97M-V": ["thins or decomposes", "thins or decomposes", "thins or decomposes"]}}, "log10_of_the_precursor's_uptake_on_Ru(0001)_over_that_on_HfO₂": {"without the inhibitor": {"r²SCAN+rVV10": [0.0, 0.0, 0.0], "rev-vdW-DF2": [0.0, 0.0, 0.2], "optB88-vdW": [0.0, 0.0, 0.0], "spread": [0.0, 0.0, 0.2]}}, "at_250_C": {"the inhibitor": "By r²SCAN+rVV10, on Ru(0001) the inhibitor thins or decomposes, and on HfO₂ it thins or decomposes. On Ru(0001) heat breaks up a better-held molecule of the layer in very roughly 10^-6 s (C₈H₁₇S* → C₈H₁₇* + S*, +0.5 eV), though its fragments may rejoin. What that leaves can differ from the calculated gap. On HfO₂ heat removes a better-held molecule of the layer in about 10^-7 s (C₈H₁₇S* + H* → OctSH, +1.2 eV). What that leaves can differ from the calculated gap. On HfO₂ H₂O removes a better-held molecule of the layer in about 10^-4 s (C₈H₁₇S* + H₂O → OctSH + OH*, +0.2 eV), which may only thin it, as it's crowded. What that leaves can differ from the calculated gap.", "without the inhibitor": "By r²SCAN+rVV10, on Ru(0001) the precursor binds by 4.0 eV and stays, and is assumed to be taken up at every collision, which is an upper limit, as any barrier on its way in is left out. On HfO₂ the precursor is taken up by reacting (O–H* + Hf(NMe₂)₄ → O–Hf(NMe₂)₃* + HNMe₂), at about 10^4 s⁻¹. Its calculated uptake is within tenfold on the two by all 3 methods. It's over 1 s⁻¹ on both by all 3 methods."}}, "run_times": {"about": "Measured hours of all the calculations that this pair draws on, most of which other records share. A card is a GPU.", "programs": ["dft", "dft", "PET-MAD-S 1.6.0", "dft-python", "simple-dftd3 1.7"], "r²SCAN+rVV10": {"core_hours": 3383.18}, "rev-vdW-DF2": {"core_hours": 423.22}, "optB88-vdW": {"core_hours": 405.9}, "HSE06-D3(BJ)": {"core_hours": 295.14, "card_hours": 0.08}, "ωB97M-V": {"core_hours": 1312.87, "card_hours": 0.19}, "searches, and other runs": {"core_hours": 2213.77, "card_hours": 0.38}}}